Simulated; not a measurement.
{"material": "anatase TiO₂ with 4 Sc for Ti and 4 Ta for Ti in 8 formula units, in the lowest arrangement found, stress-free", "wanted": "its permittivity, soft modes and gap, as a capacitor's dielectric", "series": ["anatase TiO₂ with 4 M for Ti and 4 Ta for Ti in 8 formula units, in the lowest arrangement found, stress-free: M changes", "anatase TiO₂ with 4 Sc for Ti in 8 formula units, made neutral, in the lowest arrangement found, stress-free: what makes it neutral changes", "anatase TiO₂ with 4 Sc for Ti and 4 M for Ti in 8 formula units, in the lowest arrangement found, stress-free: M changes", "anatase TiO₂ with n times 1 Sc for Ti and 1 Ta for Ti, in the lowest arrangement found, stress-free: the share changes"], "method": "Plane-wave PAW DFT in VASP 6.6.1 (a patched build, r10), at 0 K and without spin, in a neutral periodic cell, Sc₄Ta₄O₁₆. It has a cutoff of 600 eV, mostly the GW potentials, a correction for Pulay stress, and 8 k-points, moved a quarter of a step off Γ. The learned potential PET-MAD relaxed all 6 distinct arrangements of the added and missing atoms. It then searched for distortions from 190 shaken starts, and PBEsol relaxed its lowest 2 minima and went on from the lowest. The arrangements had two searches, of which the second and longer favoured symmetric ones, and replaced the first only if PBEsol put it 3 meV per formula unit lower. As the cell repeats, its added Sc and Ta atoms form an endless network of sites under 4 Å apart. Each functional relaxed the atoms and the lattice itself, and went on downhill wherever a vibration at Γ was unstable, alone or with a strain, whose stiffness was taken from the learned potential. So only distortions with this cell's period were tried. Force constants are by central differences: along all 69 directions in PBEsol, and along the soft and polar ones (14 in r²SCAN+rVV10 and 15 in the LDA) in the others, with PBEsol's between the rest. Optical permittivities and Born charges are by perturbation theory, which VASP doesn't have for meta-GGAs. So each permittivity that is labelled r²SCAN+rVV10 has that functional's structure and forces, but PBEsol's optical part and Born charges on that structure. For fields of 1 MV/cm, the atoms are relaxed at fixed strain under the field's forces on their zero-field Born charges, with the symmetry that the field leaves. Gaps are on a finer mesh through Γ. A hybrid's is for the r²SCAN+rVV10 structure, as PBEsol's gap there plus the hybrid's change from it on a coarse mesh. The dielectric-dependent hybrid is PBE0 with its share of exact exchange set to 1 over PBEsol's mean optical permittivity there.", "definitions": "Permittivities are relative and at fixed strain, for one domain with classical ions at 0 K, and have no part from moving walls, hopping defects or carriers. a, b and c are the conventional axes of the ideal anatase structure, as this cell deforms them. Where it shears them, values along a, b and c are along the three perpendicular directions that lie nearest to them. A mean is a third of the trace. A numerical range is for every force constant being 0.1 eV/Å² stiffer or softer, and a permittivity is given as over a value where a direction that carries a dipole is too flat to resolve. The permittivity between two fields is the change in electric displacement over the change in field, each applied to the relaxed cell. An axis's soft mode is the lowest transverse vibration that gives at least a tenth of the ions' permittivity along it, or else the one that gives most. Where several give about a tenth, a slight change in the forces can change which that is. A negative frequency is an imaginary one. A polar distortion is one that allows a polarisation which the ions on their ideal sites wouldn't, and may be only a dopant's off-centring. Shifts are from the nearest ideal sites, less the anions' mean shift. Their polarisation has no part from the electrons, and includes that of the atoms that move around a dopant or vacancy, which isn't ferroelectricity. Space groups hold within 0.012 Å, and coordinations are Hoppe's effective ones. A cell's framework is the bonds of the cations on Ti's sites, up to 1.3 times each one's mean length. The cell counts as its phase while it keeps most of the ideal framework's bonds, gains few others, and keeps roughly its shape, so it may be tilted, distorted, or rebuilt around a dopant.", "known_errors": ["Against measurements, where the first method is judged by marks that were set beforehand. In these checks alone, a cell with any polar distortion counts as having a 1/ε of 0, since none of the measured crystals is ferroelectric.", "1/ε of rutile, anatase, SnO₂ and GeO₂ at room temperature, in r²SCAN+rVV10, PBEsol and the LDA: 7 values are off by a mean 27%, 31% and 21%, or with signs −23%, −31% and −19% (mark 20%). That misses.", "1/ε of rutile, titanates and BaZrO₃ under 50 K, in r²SCAN+rVV10, PBEsol and the LDA: 6 values are off by a mean 32%, 49% and 31%, or with signs −27%, −49% and −2.7% (mark 20%). That misses.", "1/ε between undoped oxides or their axes, in r²SCAN+rVV10, PBEsol and the LDA: 20 changes are off by 23%, 24% and 26% of their mean size (mark 50%); the sign is right in 20, 20 and 20 of 20 (mark 80%). That passes. Scored again afterwards, with each polar cell's own permittivity: 20 changes are off by 24%, 26% and 26% of their mean size; the sign is right in 20, 19 and 20 of 20.", "1/ε with doping or alloying, in rutile, perovskites and MgO, where Al in rutile has only a sign, in r²SCAN+rVV10, PBEsol and the LDA: 7 changes are off by 132%, 122% and 136% of their mean size (mark 50%); the sign is right in 8, 5 and 7 of 10 (mark 80%). That misses. Scored again afterwards, with each polar cell's own permittivity: 7 changes are off by 62%, 72% and 63% of their mean size; the sign is right in 8, 6 and 7 of 10.", "SrTiO₃'s permittivity between ±1 MV/cm at room temperature, from a fit that is probably extrapolated, and which of two directions in rutile a field lowers more, in r²SCAN+rVV10, PBEsol and the LDA: 1 value is off by 39%, 54% and 17%, or with signs 39%, 54% and 17% (mark 30%); the sign is right in 1, 1 and 1 of 1 (mark 100%). That misses.", "Undoped oxides' soft modes at room temperature, in r²SCAN+rVV10, PBEsol and the LDA: 11 values are off by a mean 17%, 27% and 15%, or with signs −14%, −27% and −9% (mark 15%). That misses.", "Undoped oxides' lattice constants at room temperature, in r²SCAN+rVV10, PBEsol and the LDA: 12 values are off by a mean 0.2%, 0.3% and 1.2%, or with signs −0.2%, −0.3% and −1.2% (mark 0.5%). That passes.", "Undoped oxides' optical permittivity, which for the first method is PBEsol's on its structure, in r²SCAN+rVV10, PBEsol and the LDA: 7 values are off by a mean 15%, 16% and 15%, or with signs 15%, 16% and 15% (mark 10%). That misses.", "Undoped oxides' gaps, mostly optical ones, in HSE06, the dielectric-dependent hybrid, r²SCAN+rVV10, PBEsol and the LDA: 18 values are off by a mean 8%, 6%, 29%, 42% and 40%, or with signs −2.6%, 3.0%, −29%, −42% and −40% (mark 10%); 11 changes are off by 38%, 20%, 38%, 48% and 43% of their mean size (mark 50%); the sign is right in 10, 11, 10, 9 and 10 of 11 (mark 80%). That passes.", "A ferroelectric cell's permittivity is that of one frozen domain. So a dopant or strain that makes it more polar can lower it here, and yet raise it at room temperature, by bringing the Curie point nearer. No such permittivity has a check against measurements.", "A finer k-mesh moved a soft mode's force constant by up to 0.1 eV/Å² in rutile, anatase and SrTiO₃, which is about 3% of a permittivity of 100, and 30% of one of 1,000. Equivalent axes can differ by as much. Four cases were repeated whole on finer meshes, which moved their gaps by under 1%.", "In the first 63 repeats in Quantum ESPRESSO, with other potentials, PBEsol's 1/ε differed by a median 3%. Soft crystals differed more: KTaO₃'s permittivity was about 330 here and 2,500 there, and BaO's 109 and 75.", "A doped cell is one arrangement, and not an average over them. So the arrangement, and the cell's shape, can decide the sign of a change, and of a trend with the share.", "The learned potential slightly favours polar forms. Of the first 135 cells that were searched again from another seed, two ended lower, by 1 and 4 meV per formula unit. "], "static_permittivity_along_a_b_c": {"r²SCAN+rVV10": [15.7, 15.7, 13.7], "PBEsol": [16.4, 16.4, 14.2], "LDA": [15.6, 15.6, 13.6]}, "mean_static_permittivity": {"r²SCAN+rVV10": 15.0, "PBEsol": 15.6, "LDA": 14.9}, "optical_permittivity_along_a_b_c": {"PBEsol on the r²SCAN+rVV10 structure": [4.61, 4.61, 4.48], "PBEsol": [4.6, 4.6, 4.48], "LDA": [4.64, 4.64, 4.51]}, "along b (the most polarisable axis in PBEsol)": {"static_permittivity's_numerical_range": {"r²SCAN+rVV10": [15.6, 15.8], "PBEsol": [16.3, 16.5], "LDA": [15.5, 15.7]}, "permittivity_between_fields_of_±1_MV_per_cm": {"r²SCAN+rVV10": 15.7, "PBEsol": 16.4, "LDA": 15.6}, "polarisation_gained_in_each_field_uC_per_cm2": {"r²SCAN+rVV10": [1.3, 1.3], "PBEsol": [1.36, 1.36], "LDA": [1.29, 1.29]}, "energy_stored_in_each_field_J_per_cm3": {"r²SCAN+rVV10": [0.65, 0.65], "PBEsol": [0.68, 0.68], "LDA": [0.64, 0.64]}}, "soft_mode_along_a_b_c_per_cm": {"r²SCAN+rVV10": [282, 282, 356], "PBEsol": [272, 272, 343], "LDA": [273, 273, 395]}, "its_share_of_the_ions'_permittivity": {"r²SCAN+rVV10": [0.21, 0.21, 0.12], "PBEsol": [0.2, 0.2, 0.12], "LDA": [0.19, 0.19, 0.86]}, "the_cell's_lowest_and_highest_optical_vibration_per_cm": {"PBEsol": [46, 826]}, "gap_eV": {"r²SCAN+rVV10": 4.21, "PBEsol": 3.69, "LDA": 3.66, "HSE06": 5.35, "dielectric-dependent hybrid": 5.81}, "dielectric-dependent_hybrid's_share_of_exact_exchange": 0.219, "space_group": {"r²SCAN+rVV10": "P2/c", "PBEsol": "P2/c", "LDA": "P2/c"}, "a_b_c_A": {"r²SCAN+rVV10": [3.925, 3.925, 10.184], "PBEsol": [3.92, 3.92, 10.215], "LDA": [3.89, 3.89, 10.143]}, "angles_deg": {"r²SCAN+rVV10": [90.6, 90.6, 90.1], "PBEsol": [90.5, 90.5, 90.1], "LDA": [90.5, 90.5, 90.1]}, "volume_per_formula_unit_A3": {"r²SCAN+rVV10": 39.21, "PBEsol": 39.24, "LDA": 38.37}, "what_explains_them_in_r²SCAN+rVV10": {"by_element": {"Sc": {"mean_bond_A": 2.088, "shortest_bond_A": 2.066, "coordination": 6.0, "largest_shift_A": 0.0, "mean_PBEsol_born_charge_along_a_b_c_e": [4.51, 4.51, 4.0]}, "Ta": {"mean_bond_A": 1.98, "shortest_bond_A": 1.916, "coordination": 5.8, "largest_shift_A": 0.05, "mean_PBEsol_born_charge_along_a_b_c_e": [6.12, 6.12, 5.96]}, "O": {"largest_shift_A": 0.09, "mean_PBEsol_born_charge_along_a_b_c_e": [-2.66, -2.66, -2.49]}}, "framework's_bonds": {"ideal": 48, "lost": 0, "new": 0}, "valence_edge": {"over_the_mean_potential_at_the_oxygen_cores_eV": 121.92, "elements'_shares": {"O": 0.98}}, "conduction_edge": {"over_the_mean_potential_at_the_oxygen_cores_eV": 126.13, "elements'_shares": {"Ta": 0.57, "Sc": 0.37, "O": 0.06}}}, "changes": {"from": "anatase TiO₂, stress-free", "1000 over the mean static permittivity": {"r²SCAN+rVV10": 45.6, "PBEsol": 44.6, "LDA": 44.7, "methods_agree_on_the_sign": "yes"}, "the permittivity between fields of ±1 MV/cm along the most polarisable axis": {"r²SCAN+rVV10": -41.6, "PBEsol": -46.2, "LDA": -37.5, "methods_agree_on_the_sign": "yes"}, "the gap, in eV": {"r²SCAN+rVV10": 1.66, "PBEsol": 1.55, "LDA": 1.55, "HSE06": 1.66, "dielectric-dependent hybrid": 2.31, "methods_agree_on_the_sign": "yes"}}, "second_code": {"method": "PBEsol in Quantum ESPRESSO 7.5, with PseudoDojo's norm-conserving potentials at 100 Ry, on VASP's PBEsol structure and k-points. It has its own optical permittivity, Born charges and forces, with the ions free only along VASP's responses to fields. A negative inverse means that this structure is unstable there.", "1000_over_each_principal_static_permittivity": {"VASP": [60.1, 61.9, 70.8], "Quantum ESPRESSO": [58.8, 60.7, 69.2]}, "mean_optical_permittivity": {"VASP": 4.56, "Quantum ESPRESSO": 4.52}, "its_pressure_less_VASP's_GPa": -1.4}, "r²SCAN+rVV10_structure": {"cell_A": [[3.921, 3.921, -0.041], [3.928, -3.928, 0.0], [0.051, 0.051, -10.183]], "fractional_positions": {"Sc": "0.0000 0.4998 0.5000; 0.2500 0.2502 0.2500; 0.7500 0.2502 0.7500; 0.5000 0.4998 0.0000", "Ta": "0.5000 0.0098 0.5000; 0.0000 0.0098 0.0000; 0.2500 0.7402 0.7500; 0.7500 0.7402 0.2500", "O": "0.9934 0.5095 0.2925; 0.0066 0.5095 0.7075; 0.0084 0.9936 0.7985; 0.5084 0.9936 0.2985; 0.2434 0.2405 0.0425; 0.2566 0.2405 0.4575; 0.4916 0.9936 0.7015; 0.9916 0.9936 0.2015; 0.2584 0.7564 0.5485; 0.2416 0.7564 0.9515; 0.4934 0.5095 0.7925; 0.7434 0.2405 0.5425; 0.7584 0.7564 0.0485; 0.7416 0.7564 0.4515; 0.7566 0.2405 0.9575; 0.5066 0.5095 0.2075"}}, "run_times": ["a search with the learned potential PET-MAD (24 atoms): 146 s on 16 vCPUs (AMD EPYC).", "a search with the learned potential PET-MAD (24 atoms): 158 s on 32 vCPUs (Intel Xeon).", "PBEsol permittivity and Born charges by perturbation theory in Quantum ESPRESSO (24 atoms): 1,249 s on 16 vCPUs (Intel Xeon).", "PBEsol forces on displaced atoms in Quantum ESPRESSO, 3 runs (24 atoms): 337 to 366 s each on 16 vCPUs (AMD EPYC, Intel Xeon)."]}